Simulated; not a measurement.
{"material": "amorphous Si₅₅Ge₃₄Ca₁₁ oxide", "family": "silicate glasses and oxynitrides", "design": {"base": "Si", "second": "Ca", "second_percent": 11, "third": "Ge", "third_percent": 34, "fourth": null, "fourth_percent": 0, "nitrogen": 0}, "nominal_atomic_percent": {"Ca": 3.81, "Ge": 11.76, "O": 65.4, "Si": 19.03}, "method": "One cell of this glass, which learned potentials quenched from the melt and DFT then relaxed. One cell's values scatter about the glass's. Springs kept the hot anions from pairing. So fast a quench leaves more disorder than a real glass has, and the composition may really crystallise or unmix. VASP then calculated the cells in r²SCAN+rVV10 at one k-point, without spin. A cell counts as relaxed if no force is over 0.15 eV/Å. A learned potential proposes how the ions follow a strain or a field, and directions in which it slides are pinned. That can leave one cell's modulus a fifth too high. The moduli are Voigt's averages, an upper bound. Neighbours are counted within 1.32 times the cation's usual distance to its three nearest anions, and their means are over the cations. The mean bond length averages each kind of bond's median. The formation energy is from the elements' crystals and molecules, whose runs had their own cutoff and k-meshes, with no correction. The electrons' responses are plain r²SCAN's. The spectrum is of independent electrons on a finer mesh, with the empty bands raised by HSE06's shift. Tauc's line is fitted where α is 30,000 to 200,000 per cm, and no gap is given where it ends well below the cells' lowest transitions. The index is at 633 nm, from ε∞ in a finite field, with that spectrum's dispersion.", "check_against_measurements": {"summary": "Against measurements on dense films and bulk glasses of oxides and oxynitrides, this method's mean error, and its root-mean-square error in a change, were: density 1% low and 5% (45 cases); Young's modulus 18% low and 21% (29 cases); index 1% high and 3% (34 cases); dielectric constant κ 3% low and 37% (76 cases); Tauc gap 13% low and 23% (31 cases, and 1 with no value). Over amorphous materials of all sorts, they were 1% high and 2% for 50 bond lengths, and 1% high and 13% for 53 coordination numbers. No formation energy or thermal conductivity was compared.", "properties": {"density": {"bar": "met", "least_change_taken_as_resolved": "12%"}, "Young's modulus": {"bar": "missed, with an error in a change of 21% (23% among films), against a bar of 11% and 64% for predicting no change", "least_change_taken_as_resolved": "26%"}, "refractive index": {"bar": "missed, with an error in a change of 4.1% among films, against a bar of 3.5% and 19% for predicting no change", "least_change_taken_as_resolved": "7%"}, "dielectric constant κ": {"bar": "missed, with an error in a change of 37% (45% among films), against a bar of 15% and 90% for predicting no change", "least_change_taken_as_resolved": "45%"}, "Tauc gap": {"bar": "missed, with an error in a change of 23%, against a bar of 9% and 39% for predicting no change", "least_change_taken_as_resolved": "26%"}, "mean bond length": {"bar": "missed, with an error in a change of 2.7% among films, against a bar of 2% and 22% for predicting no change", "least_change_taken_as_resolved": "4%"}, "mean coordination number": {"bar": "missed, with an error in a change of 13% (15% among films), against a bar of 10% and 69% for predicting no change", "least_change_taken_as_resolved": "17%"}}}, "atoms_in_the_cell": {"Ca": 4, "Ge": 12, "O": 66, "Si": 19}, "density_g_per_cm3": 2.941, "mean_coordination": 4.257, "mean_bond_length_angstrom": 1.799, "formation_energy_ev_per_atom": -2.556, "static_dielectric_constant": 5.861, "refractive_index": 1.569, "tauc_gap_ev": 5.831, "electronic_dielectric_constant": 2.425, "hse06_gap_between_levels_at_gamma_ev": 5.062, "failures": ["It gave no elastic constants. They came out unstable, which this method's noise can cause."], "structure_from_the_learned_potential": {"cubic_cell_side_angstrom": 11.436, "positions_angstrom": {"Ca": [[7.91, 0.387, 4.416], [4.365, 0.056, 5.52], [7.256, 11.362, 7.996], [2.549, 9.074, 6.528]], "Ge": [[5.454, 3.934, 0.788], [2.327, 2.779, 4.769], [6.444, 11.062, 0.357], [7.427, 8.498, 9.841], [3.538, 4.972, 10.552], [0.358, 7.597, 4.386], [7.991, 4.648, 7.029], [0.989, 5.276, 9.077], [2.603, 11.152, 8.793], [0.097, 1.2, 0.824], [9.718, 2.192, 6.477], [0.731, 8.07, 9.56]], "O": [[2.593, 10.524, 10.435], [4.237, 8.201, 2.712], [1.778, 5.267, 7.52], [8.468, 1.06, 6.567], [8.642, 5.752, 5.838], [9.332, 3.633, 7.414], [5.423, 2.517, 1.791], [10.046, 10.249, 6.86], [5.741, 3.349, 10.619], [4.927, 5.72, 9.843], [8.356, 9.139, 8.49], [5.922, 1.61, 8.489], [7.643, 4.473, 3.456], [8.813, 5.84, 1.553], [6.827, 3.895, 5.96], [5.828, 6.095, 4.734], [5.222, 8.337, 5.905], [11.234, 1.53, 2.513], [1.989, 8.27, 8.436], [5.112, 6.015, 7.252], [0.745, 3.226, 4.271], [1.301, 10.953, 7.511], [6.78, 7.691, 1.873], [0.439, 10.973, 0.551], [9.555, 10.338, 4.247], [10.021, 1.537, 0.048], [2.32, 1.52, 6.02], [3.875, 4.697, 0.805], [7.067, 10.095, 10.445], [11.259, 6.522, 9.334], [5.177, 3.798, 3.972], [7.762, 0.492, 1.192], [1.354, 2.178, 0.105], [2.512, 9.826, 1.625], [11.326, 1.91, 7.124], [7.849, 8.203, 5.577], [1.999, 1.358, 9.045], [3.242, 6.79, 5.732], [6.163, 7.752, 8.92], [7.746, 1.761, 10.362], [3.083, 9.916, 4.345], [8.255, 3.139, 1.239], [10.203, 3.99, 2.744], [0.389, 9.061, 5.363], [0.219, 0.172, 5.261], [10.062, 7.317, 4.276], [6.384, 9.411, 3.764], [0.828, 6.134, 5.225], [7.955, 7.32, 11.007], [0.579, 3.63, 9.471], [7.287, 5.345, 8.472], [9.741, 2.305, 4.66], [3.349, 2.062, 3.558], [5.759, 1.161, 4.066], [6.546, 10.564, 6.013], [2.887, 4.291, 5.392], [1.065, 8.522, 11.228], [3.873, 10.734, 7.711], [2.13, 5.919, 10.277], [5.571, 10.016, 1.393], [10.815, 9.133, 9.158], [6.471, 5.331, 0.878], [3.154, 3.403, 9.91], [1.57, 7.933, 3.179], [5.408, 0.743, 10.977], [9.978, 7.658, 6.983]], "Si": [[2.135, 5.589, 5.997], [7.487, 6.571, 0.952], [5.88, 6.174, 8.654], [4.969, 2.327, 3.344], [8.47, 1.759, 0.374], [5.721, 8.778, 2.43], [8.717, 4.367, 2.241], [9.15, 7.254, 5.64], [0.928, 0.796, 6.575], [2.827, 9.035, 3.024], [1.678, 9.957, 0.24], [6.445, 4.589, 4.538], [10.847, 2.727, 3.534], [6.115, 1.899, 10.01], [4.874, 6.761, 5.855], [9.874, 9.016, 7.878], [10.682, 10.298, 5.327], [6.556, 9.119, 5.35], [1.747, 2.607, 10.011]]}}, "structure_relaxed_by_dft": {"cubic_cell_side_angstrom": 11.396, "positions_angstrom": {"Ca": [[7.901, 0.376, 4.415], [4.392, 0.088, 5.549], [7.217, 11.351, 8.005], [2.589, 9.015, 6.527]], "Ge": [[5.426, 3.937, 0.78], [2.341, 2.75, 4.743], [6.376, 11.068, 0.336], [7.391, 8.488, 9.782], [3.498, 4.976, 10.524], [0.359, 7.55, 4.367], [7.947, 4.613, 7.027], [0.934, 5.231, 9.049], [2.623, 11.09, 8.784], [0.074, 1.174, 0.804], [9.698, 2.176, 6.474], [0.747, 8.014, 9.55]], "O": [[2.581, 10.46, 10.421], [4.233, 8.176, 2.707], [1.762, 5.206, 7.507], [8.437, 1.05, 6.564], [8.583, 5.737, 5.846], [9.318, 3.627, 7.405], [5.419, 2.489, 1.748], [10.059, 10.238, 6.829], [5.719, 3.397, 10.553], [4.87, 5.781, 9.833], [8.358, 9.159, 8.472], [5.857, 1.658, 8.401], [7.63, 4.444, 3.437], [8.788, 5.841, 1.537], [6.796, 3.86, 5.936], [5.802, 6.065, 4.701], [5.195, 8.301, 5.896], [11.137, 1.499, 2.488], [2.011, 8.199, 8.426], [5.086, 5.963, 7.218], [0.757, 3.182, 4.242], [1.338, 10.885, 7.48], [6.77, 7.723, 1.835], [0.403, 10.902, 0.546], [9.552, 10.3, 4.216], [9.979, 1.525, 11.379], [2.358, 1.509, 6.016], [3.836, 4.687, 0.82], [6.98, 10.075, 10.39], [11.175, 6.496, 9.299], [5.164, 3.764, 3.928], [7.72, 0.519, 1.149], [1.354, 2.146, 0.116], [2.494, 9.814, 1.653], [11.313, 1.886, 7.107], [7.824, 8.188, 5.586], [1.997, 1.332, 9.017], [3.216, 6.756, 5.712], [6.15, 7.742, 8.826], [7.686, 1.771, 10.278], [3.094, 9.886, 4.364], [8.233, 3.153, 1.191], [10.177, 3.976, 2.727], [0.414, 9.014, 5.347], [0.269, 0.173, 5.221], [10.018, 7.28, 4.266], [6.37, 9.392, 3.766], [0.804, 6.082, 5.217], [7.904, 7.282, 10.929], [0.539, 3.583, 9.455], [7.238, 5.302, 8.477], [9.708, 2.291, 4.655], [3.346, 2.021, 3.521], [5.763, 1.135, 4.034], [6.524, 10.539, 6.021], [2.894, 4.259, 5.379], [1.071, 8.452, 11.227], [3.914, 10.666, 7.725], [2.063, 5.892, 10.261], [5.519, 10.045, 1.415], [10.829, 9.125, 9.131], [6.422, 5.344, 0.922], [3.13, 3.4, 9.871], [1.59, 7.888, 3.179], [5.342, 0.783, 10.893], [9.96, 7.646, 6.971]], "Si": [[2.117, 5.545, 5.985], [7.46, 6.572, 0.941], [5.841, 6.155, 8.626], [4.966, 2.29, 3.3], [8.432, 1.776, 0.323], [5.704, 8.784, 2.421], [8.697, 4.363, 2.214], [9.118, 7.231, 5.638], [0.964, 0.776, 6.556], [2.827, 9.01, 3.039], [1.663, 9.901, 0.265], [6.425, 4.559, 4.51], [10.803, 2.706, 3.517], [6.054, 1.943, 9.925], [4.849, 6.723, 5.829], [9.874, 9.013, 7.857], [10.684, 10.263, 5.293], [6.529, 9.095, 5.354], [1.735, 2.582, 9.981]]}}, "run_times": ["melt and quench on the learned potential PET-MAD-S 1.6 (with VASP's single points, to correct its pressure), 6 runs (98 to 101 atoms): 4,382 to 7,487 s each on 4 vCPUs (Intel Xeon).", "r²SCAN+rVV10 relaxation in VASP, 6 runs (98 to 101 atoms): 880 to 2,944 s each on 16 vCPUs (AMD EPYC, Intel Xeon).", "r²SCAN response to a field in VASP, 4 runs (98 to 101 atoms): 2,046 to 3,010 s each on 16 vCPUs (AMD EPYC).", "r²SCAN+rVV10 force constants in VASP, 4 runs (98 to 101 atoms): 1,002 to 3,490 s each on 16 vCPUs (AMD EPYC, Intel Xeon).", "r²SCAN+rVV10 elastic constants in VASP, 5 runs (98 to 101 atoms): 1,752 to 2,816 s each on 16 vCPUs (AMD EPYC).", "HSE06 levels in VASP, 4 runs (98 to 101 atoms): 217 to 312 s each on 16 vCPUs (AMD EPYC).", "r²SCAN optical spectrum in VASP, 4 runs (98 to 101 atoms): 459 to 1,282 s each on 16 vCPUs (AMD EPYC, Intel Xeon).", "r²SCAN response to a field in VASP (again, by damped steps, as the Born charges had missed their sum rule), 3 runs (98 to 101 atoms): 3,251 to 5,839 s each on 16 vCPUs (AMD EPYC).", "r²SCAN+rVV10 elastic constants in VASP, with no result: 2,657 s on 16 vCPUs (AMD EPYC)."]}